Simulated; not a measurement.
{"formula": "Pt2AuB", "space_group": "R-3m", "property": "plasma frequency and Fermi velocity", "method": {"name": "r²SCAN", "program": "The DFT code and BoltzTraP2 26.3.1", "known_error": "In our tests on 28 metals, its plasma frequencies missed the measured ones by 13% in the median and were mostly too high, most of all in the magnets Fe and FeSn, at 1.7 and 2.6 times the measured."}, "notes": ["BoltzTraP2 interpolated the bands from 1030 irreducible k-points. The sums over the Fermi surface are at 300 K, without spin–orbit coupling. The plasma frequency is Drude's, unscreened. All electrons are taken to have one mean free path λ, which isn't calculated. Correlations that make electrons heavier are left out."], "structure": {"cell": {"a": 3.278, "c": 18.696}, "sites": [["Pt", "6c", 0, 0, 0.2231], ["Au", "3a", 0, 0, 0], ["B", "3b", 0, 0, 0.5]], "relaxed_in": "r²SCAN", "starting_structure": "a calculated one from the Alexandria database"}, "values": {"plasma_frequency_eV": 4.39, "rms_fermi_velocity_1e5_m_per_s": 7.42, "resistivity_times_mean_free_path_1e-16_ohm_m2": 20.0, "lowest_plasma_frequency_eV": 3.28, "highest_plasma_frequency_eV": 6.03, "resistivity_times_mean_free_path_along_best_axis_1e-16_ohm_m2": 11.1, "resistivity_times_mean_free_path_along_worst_axis_1e-16_ohm_m2": 33.1}, "ground_state": {"method": "r²SCAN", "program": "dft", "energy_above_hull_meV_per_atom": 67, "magnetic_order": "none"}, "notes_on_the_results": {"notes": ["The plasma frequency is 3.28 eV in the ab plane and 6.03 along c, with a root mean square of 4.39. On their own k-mesh, these sums have 0.19 states per eV and atom at the Fermi level.", "The resistivity times λ is 33.1 × 10⁻¹⁶ Ω m² in the ab plane and 11.1 along c, with a harmonic mean of 20.0."]}, "run_times": {"this_property": ["r²SCAN single point with band energies, 4 runs (4 atoms, 864 k-points): from 6 s (bands at 144 k-points) to 13 s (bands at 320 k-points) on 4 vCPUs (AMD EPYC), summing to 40 s.", "r²SCAN single point with band energies (4 atoms, 864 k-points, bands at 1,030 k-points): 7 s on 16 vCPUs (AMD EPYC).", "BoltzTraP2, band interpolation and Boltzmann transport, 3 runs (4 atoms, 2 bands): from 6 s (144 irreducible k-points) to 8 s (1,030 irreducible k-points) on 4 vCPUs (Intel Xeon), summing to 21 s.", "Together these used 5.9 vCPU-minutes."]}}